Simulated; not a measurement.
{"formula": "La2Hf2O7", "space_group": "P2_1", "property": "electronic permittivity and Born charges", "method": {"name": "HSE06 perturbation theory, with the ions held, on the structure from r²SCAN", "program": "dft", "known_error": "In our tests of HSE06 on 19 crystals without moments, the electronic permittivity was typically 2% from the measured one, and at worst 35% too low."}, "notes": ["The indices and the reflectance, at normal incidence, hold well below the gap and above the vibrations, and the polarisability is by Clausius and Mossotti's relation. A single permittivity is a mean over directions, and the single index and the reflectance follow from the mean electronic permittivity. The principal indices are listed lowest first, and the birefringence is their spread.", "Tensors have x along a and y in the plane of a and b, and a Born tensor is that of the atom at its site's listed position, with a row for each direction of the field. An element's sites are numbered in the structure's order.", "The structure's stability wasn't tested in HSE06.", "The values leave out spin–orbit coupling.", "The remaining notes are on the crystal's structure and ground state.", "The gap in r²SCAN is typically 20 to 30% too narrow, by our tests."], "structure": {"cell": {"a": 8.038, "b": 5.726, "c": 13.765, "beta": 98.4}, "sites": [["La", "2a", 0.1425, 0, 0.069], ["La", "2a", 0.2278, 0.4459, 0.4052], ["La", "2a", 0.2815, 0.9353, 0.6204], ["La", "2a", 0.3566, 0.441, 0.9014], ["Hf", "2a", 0.0294, 0.4462, 0.6141], ["Hf", "2a", 0.0769, 0.9481, 0.8173], ["Hf", "2a", 0.4163, 0.4544, 0.1792], ["Hf", "2a", 0.4729, 0.9464, 0.3836], ["O", "2a", 0.0165, 0.1322, 0.6816], ["O", "2a", 0.0485, 0.7262, 0.5167], ["O", "2a", 0.0852, 0.2183, 0.9137], ["O", "2a", 0.1184, 0.6634, 0.7219], ["O", "2a", 0.1283, 0.7259, 0.9295], ["O", "2a", 0.1753, 0.3622, 0.1986], ["O", "2a", 0.2245, 0.0196, 0.3953], ["O", "2a", 0.2712, 0.3574, 0.5849], ["O", "2a", 0.3255, 0.0446, 0.802], ["O", "2a", 0.3774, 0.7514, 0.1067], ["O", "2a", 0.4078, 0.2444, 0.0595], ["O", "2a", 0.4293, 0.6257, 0.3206], ["O", "2a", 0.461, 0.7261, 0.5182], ["O", "2a", 0.4924, 0.6596, 0.7255]], "relaxed_in": "r²SCAN", "starting_structure": "a calculated one from the Materials Project"}, "values": {"electronic_permittivity": 4.07, "refractive_index": 2.02, "principal_refractive_indices": [1.985, 2.024, 2.04], "birefringence": 0.055, "reflectance_below_the_gap": 0.114, "electronic_polarisability_Å3_per_formula_unit": 18.9, "electronic_permittivity_tensor": [[4.1, 0, 0], [0, 4.16, 0], [0, 0, 3.94]], "born_charges_e": [{"site": "La1", "mean": 4.15, "tensor": [[4.32, -0.16, 0.14], [-0.19, 4.36, 0.17], [0.13, 0.22, 3.76]]}, {"site": "La2", "mean": 4.08, "tensor": [[4.28, 0.01, -0.02], [0.03, 4.06, -0.29], [-0.01, -0.15, 3.91]]}, {"site": "La3", "mean": 3.98, "tensor": [[4.16, 0.03, 0], [0.03, 4.14, 0.06], [-0.02, 0.09, 3.65]]}, {"site": "La4", "mean": 4.23, "tensor": [[4.45, -0.11, -0.1], [-0.14, 4.28, 0.01], [-0.09, -0.21, 3.95]]}, {"site": "Hf1", "mean": 5.18, "tensor": [[5.23, 0.06, 0.14], [0.2, 5.87, 0.22], [0.2, 0.17, 4.43]]}, {"site": "Hf2", "mean": 5.14, "tensor": [[5.12, 0.55, 0.01], [0.06, 4.68, -0.14], [-0.23, 0.3, 5.61]]}, {"site": "Hf3", "mean": 5.13, "tensor": [[5.03, 0.56, -0.02], [0.05, 5.09, 0.04], [0.21, -0.24, 5.28]]}, {"site": "Hf4", "mean": 5.1, "tensor": [[5.15, 0.05, -0.14], [0.15, 5.78, -0.21], [-0.22, -0.19, 4.38]]}, {"site": "O1", "mean": -2.74, "tensor": [[-2.29, -0.3, -0.28], [-0.21, -3.19, 0.94], [-0.22, 0.87, -2.73]]}, {"site": "O2", "mean": -2.66, "tensor": [[-2.27, -0.02, -0.13], [-0.03, -2.99, 0.73], [-0.09, 0.58, -2.74]]}, {"site": "O3", "mean": -2.58, "tensor": [[-2.25, 0.21, 0.14], [0.2, -2.87, -0.42], [0.18, -0.55, -2.63]]}, {"site": "O4", "mean": -2.6, "tensor": [[-1.8, -0.28, -0.04], [-0.24, -2.98, -1.07], [-0.06, -1.18, -3.02]]}, {"site": "O5", "mean": -2.63, "tensor": [[-2.26, 0.18, 0.03], [0.21, -2.79, 0.32], [0.08, 0.37, -2.84]]}, {"site": "O6", "mean": -2.6, "tensor": [[-4.13, -0.02, 0.03], [-0.08, -1.65, -0.32], [0.02, -0.31, -2.01]]}, {"site": "O7", "mean": -2.66, "tensor": [[-4.15, -0.01, 0.02], [-0.02, -2.49, -0.05], [0.01, 0, -1.34]]}, {"site": "O8", "mean": -2.68, "tensor": [[-3.67, 0.01, -0.02], [-0.02, -2.46, 0.17], [-0.01, 0.23, -1.9]]}, {"site": "O9", "mean": -2.65, "tensor": [[-3.8, -0.06, -0.03], [-0.08, -1.91, -0.34], [0, -0.47, -2.22]]}, {"site": "O10", "mean": -2.61, "tensor": [[-2.68, 0.23, -0.22], [0.26, -3.25, 0.83], [-0.29, 1.03, -1.91]]}, {"site": "O11", "mean": -2.64, "tensor": [[-2.06, 0.11, 0.01], [0.14, -2.6, -0.33], [-0.06, -0.27, -3.25]]}, {"site": "O12", "mean": -2.72, "tensor": [[-2.35, -0.3, 0.27], [-0.21, -3.16, -0.77], [0.23, -0.77, -2.65]]}, {"site": "O13", "mean": -2.64, "tensor": [[-2.27, 0.03, 0.13], [0.04, -2.95, 0.69], [0.1, 0.51, -2.7]]}, {"site": "O14", "mean": -2.58, "tensor": [[-1.76, 0.26, 0.08], [0.21, -2.97, -1.04], [0.12, -1.07, -3.02]]}]}, "ground_state": {"method": "r²SCAN", "program": "dft", "energy_above_hull_meV_per_atom": 40, "magnetic_order": "none"}, "notes_on_the_results": {"notes": ["The remaining notes are on the crystal's structure and ground state.", "The crystal lies 40 meV per atom above another structure of this formula, one from the Materials Project in space group Fd-3m."]}, "run_times": {"this_property": ["HSE06 single point (44 atoms, 6 k-points): 57 s on 16 vCPUs (AMD EPYC).", "HSE06 DFPT permittivity and Born charges with their ground state (44 atoms, 6 k-points, further k-points of its own for the field's response): 2.3 min on 32 vCPUs (AMD EPYC).", "Together these used 89 vCPU-minutes."]}}